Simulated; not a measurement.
{"formula": "Ba5PuN4F2", "space_group": "Amm2", "property": "effective masses", "method": {"name": "r²SCAN without spin–orbit coupling or phonons, as the bare bands' conductivity masses, averaged over each edge's carriers at 300 K", "program": "The DFT code and BoltzTraP2 26.3.1"}, "notes": ["A carrier's mass is the harmonic mean over directions.", "The distance to the next band is the least at one k-point, among the states within 0.1 eV of the edge.", "A density-of-states mass is that of one band with both spins which would hold as many carriers.", "The moments are held in their order, which a real crystal may have lost at 300 K. Another order, even of nearly the same energy, can halve or double a heavy mass.", "Values are capped at 50 mₑ. A heavier mass is only rough, and the interpolation's noise can make it far too light.", "In reality an actinide's 5f bands are much changed by spin–orbit coupling and by correlation, which are left out, so the figures for any edge that is made of them are only a rough guide.", "Coordinates of k are in the reciprocal axes of the conventional cell.", "The remaining notes are on the crystal's structure and ground state.", "A partly filled 5f shell has several states in r²SCAN, and a calculation can end in one that is up to 0.1 eV per atom above the lowest, with another gap and another ranking of the magnetic orders.", "r²SCAN puts the filled 5f levels of plutonium too high and the empty ones too low, so the real gap may be much wider than r²SCAN's, as it was by 1.5 to 2 eV in our tests of three dioxides.", "The ground state's two gaps alone don't show whether spin–orbit coupling has inverted the bands.", "With spin–orbit coupling a gap in r²SCAN is usually too narrow, unless the bands are inverted, so it needn't be nearer the real one than the gap without.", "r²SCAN can choose the wrong magnetic order, or give one to a crystal that really has none."], "caution": "Some of these results are doubtful; see the notes after them.", "values": {"electron_mass_mₑ": 0.56, "electron_masses_by_direction_mₑ": {"along b": 0.44, "along a": 0.51, "along c": 0.92}, "electron_density_of_states_mass_mₑ": 0.36, "effective_density_of_conduction_states_at_300_K_per_cm3": 5.4e+18, "conduction_bottom_at": "Γ", "distance_to_the_next_conduction_band_of_its_spin_eV": 0.66, "distance_to_the_conduction_bottom_of_the_other_spin_eV": 0.12, "hole_mass_mₑ": 4.0, "hole_masses_by_direction_mₑ": {"along b": 2.2, "along c": 3.8, "along a": "over 50"}, "hole_density_of_states_mass_mₑ": 4.0, "effective_density_of_valence_states_at_300_K_per_cm3": 2e+20, "valence_top_at": "zone-boundary point k = (0.5, 0, 0)", "distance_to_the_next_valence_band_of_its_spin_eV": 0.0, "distance_to_the_valence_top_of_the_other_spin_eV": 0.33}, "structure": {"cell": {"a": 7.811, "b": 10.921, "c": 6.46}, "sites": [["Ba", "2a", 0, 0, 0], ["Ba", "8f", 0.2762, 0.1794, 0.489], ["Pu", "2b", 0.5, 0, 0.0099], ["N", "4c", 0.2737, 0, 0.2137], ["N", "4e", 0.5, 0.1641, 0.8117], ["F", "4d", 0, 0.2071, 0.7668]], "relaxed_in": "r²SCAN", "starting_structure": "a calculated one from the Alexandria database"}, "ground_state": {"method": "r²SCAN", "program": "dft", "energy_above_hull_meV_per_atom": 17, "magnetic_order": "ferromagnetic", "kind_of_order_is_decided_in_this_method": false}, "notes_on_the_results": {"notes": ["Spin–orbit coupling, which is left out, takes much of r²SCAN's gap, so the real masses may be far from these, and even several times lighter.", "Holes, whose edge lies at the zone-boundary point k = (0.5, 0, 0): 2.18 mₑ along b, 3.76 along c and 57 along a, with a harmonic mean of 4.05. Their density-of-states mass, that of one band with both spins which would hold as many carriers as all their valleys do, is 4.05 mₑ. At the edge's own wavevector, the next band of its spin lies 0.11 eV lower. Among the states within 0.1 eV of the edge, that vertical distance falls to zero. The other spin's edge lies about 0.33 eV lower.", "HSE06 puts the valence top at Γ, so the holes' masses may differ from these.", "The gap of these bands, 0.96 eV, is well under HSE06's, 1.75, so their edges may be other states than the real ones, or have other shapes.", "The remaining notes are on the crystal's structure and ground state.", "The ground state's moments on plutonium are the spins alone, without the orbital moments that spin–orbit coupling brings. The real moments on plutonium, and their order, may be quite different, or they may vanish.", "The magnetic order is undecided, since the lowest states are too close to rank with confidence.", "The gap depends on the order: in r²SCAN and on the same k-points, another state, with opposed spins and no net moment, has a gap that is 0.08 eV wider."], "on_the_method": {"known_error": "We have no test on magnets or on bands as narrow as its holes', whose masses depend strongly on the functional, and whose real carriers often hop as small polarons."}}, "run_times": {"this_property": ["r²SCAN single point with band energies, 7 runs (12 atoms, 144 k-points, spin-polarised): from 57 s (bands at 238 k-points) to 3.1 min (bands at 320 k-points) on 16 vCPUs, summing to 13 min.", "BoltzTraP2, band interpolation and Boltzmann transport (12 atoms, 9 bands, 541 irreducible k-points): 20 s on 4 vCPUs (AMD EPYC).", "Together these used 3.4 vCPU-hours."]}}